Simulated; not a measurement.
{"formula": "K2NaSmCl6", "space_group": "P2_1/c", "property": "refractive index and optical absorption", "method": {"name": "r²SCAN+rVV10 by independent particles, moved to HSE06's gap, without excitons, local fields, phonons or spin–orbit coupling", "program": "our DFT code", "known_error": "We have no test with 4f electrons held in the core, and in our tests on 54 other crystals with direct gaps over 1.2 eV, it missed the refractive index measured below the gap by 3% on average."}, "notes": ["The 4f electrons of Sm are held in the core, so every transition from or to them is missing, and the real crystal can absorb light below these onsets.", "The onsets rest on HSE06's gap, which is too narrow in such halides, and leave out excitons, which lower a real edge and so take back part of that error. In our tests on five, that gap lay from 1.5 eV under the measured edge of absorption to 0.3 above it.", "Coordinates of k are in the reciprocal axes of the conventional cell.", "The remaining notes are on the crystal's structure and ground state.", "Sm is calculated as trivalent, with its 4f electrons held in the core, so their moment and levels are left out. Its PAW file is pslibrary's, regenerated with an added f projector that was set by agreement with VASP.", "Sm's empty 4f level may really lie below the conduction band, and narrow the gap.", "The gap in r²SCAN+rVV10 is usually too narrow, unless a real 4f level lies inside it."], "structure": {"cell": {"a": 7.13, "b": 7.614, "c": 12.443, "beta": 123.88}, "sites": [["K", "4e", 0.2195, 0.0791, 0.7478], ["Na", "2a", 0, 0, 0], ["Sm", "2d", 0.5, 0, 0.5], ["Cl", "4e", 0.1391, 0.1908, 0.4465], ["Cl", "4e", 0.2592, 0.7013, 0.4441], ["Cl", "4e", 0.3613, 0.0319, 0.2511]], "relaxed_in": "r²SCAN+rVV10", "starting_structure": "a calculated one from the Alexandria database"}, "values": {"refractive_index_at_long_wavelengths": 1.65, "electronic_permittivity": 2.72, "refractive_index_at_589_nm": 1.67, "birefringence_at_long_wavelengths": 0.004, "birefringence_at_589_nm": 0.004, "abbe_number": 43, "onset_of_direct_absorption_at_1_per_μm_eV": 6.73, "onset_above_band_gap_eV": 0.05, "onset_of_direct_absorption_at_10_per_μm_eV": 6.81, "direct_absorption_at_589_nm_per_μm": 0, "efficiency_of_an_ideal_solar_cell_0.5_μm_thick_by_direct_absorption_percent": 0.0}, "ground_state": {"method": "r²SCAN+rVV10", "program": "our DFT code", "energy_above_hull_meV_per_atom": 33, "magnetic_order_without_4f_moments": "none"}, "notes_on_the_results": {"notes": ["Every transition is moved up by 0.91 eV, which makes the least direct gap 6.72 eV, as in HSE06. The band gap in HSE06 is 6.68 eV, and without phonons nothing is absorbed between the two.", "The transition across r²SCAN+rVV10's least direct gap, at the zone-boundary point k = (0.5, 0, 0), is forbidden or nearly so: its Kane energy 2|p|²/m is under 0.01 eV. The first transition at that point whose mean Kane energy is 1 eV or more lies 0.17 eV higher. But absorption is strong just above that gap, so the transition across the least direct gap doesn't describe the edge.", "The polarisations' onsets lie close together: their spread, from where one reaches 1 per μm to where all do, is 0.04 eV.", "Up to 14 eV, the mean ε₂, smoothed by 0.1 eV, has peaks of 4.3 at 7.1 eV, 3.6 at 9.2 eV and 4.9 at 10.0 eV."]}, "run_times": {"this_property": ["Our DFT code, HSE06 single point with band energies (20 atoms, 12 k-points, bands at 7 k-points): 7.0 min on 16 vCPUs (Intel Xeon).", "Our DFT code, r²SCAN+rVV10 single point with independent-particle optics (20 atoms, 36 k-points, 18-point k-mesh for the optics, 198 bands, k·p interpolation between the k-points): 49 s on 16 vCPUs (Intel Xeon).", "Our DFT code, r²SCAN+rVV10 single point with independent-particle optics (20 atoms, 36 k-points, 1 k-point for the optics, 72 empty bands): 21 s on 16 vCPUs (Intel Xeon).", "Together these used 2.2 vCPU-hours."]}}